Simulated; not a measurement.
{"formula": "K4TlBr5", "space_group": "Immm", "property": "refractive index and optical absorption", "method": {"name": "r²SCAN+rVV10 by independent particles, moved to HSE06's gap, without excitons, local fields, phonons or spin–orbit coupling", "program": "dft", "known_error": "In our tests on 54 crystals with direct gaps over 1.2 eV, it missed the refractive index measured below the gap by 3% on average, while Abbe numbers were about a quarter too high, and absorption near the edge was often only half the measured."}, "notes": ["If p, d or f levels of Tl form a band edge, spin–orbit coupling mixes them, which can shrink the spread between polarisations.", "The onsets share the error of HSE06's gap. In our tests on ten halides of Tl or Pb, HSE06 without spin–orbit coupling missed the measured gap by 0.3 eV on average, either way.", "In our tests on five halides of Tl or Pb, HSE06's gap with the coupling was 0.4 to 1.0 eV narrower than the measured one.", "Coordinates of k are in the reciprocal axes of the conventional cell.", "The remaining notes are on the crystal's structure and ground state.", "Without spin–orbit coupling, the gap in r²SCAN+rVV10 of a halide of Tl or Pb is typically about 10% too narrow.", "With spin–orbit coupling a gap in r²SCAN+rVV10 is usually too narrow, so it needn't be nearer the real one than the gap without."], "caution": "Some of these results are doubtful; see the notes after them.", "values": {"refractive_index_at_long_wavelengths": 1.74, "electronic_permittivity": 3.03, "refractive_index_at_589_nm": 1.78, "refractive_index_at_589_nm_by_polarisation": {"along a": 1.77, "along b": 1.81, "along c": 1.77}, "birefringence_at_long_wavelengths": 0.027, "birefringence_at_589_nm": 0.038, "abbe_number": 24, "onset_of_direct_absorption_at_1_per_μm_eV": 4.47, "onset_above_band_gap_eV": 0.04, "onset_of_direct_absorption_at_10_per_μm_eV": 4.5, "direct_absorption_at_589_nm_per_μm": 0, "efficiency_of_an_ideal_solar_cell_0.5_μm_thick_by_direct_absorption_percent": 0.0}, "structure": {"cell": {"a": 4.626, "b": 6.55, "c": 23.225}, "sites": [["K", "4i", 0, 0, 0.2012], ["K", "4i", 0, 0, 0.4004], ["Tl", "2a", 0, 0, 0], ["Br", "2d", 0.5, 0, 0.5], ["Br", "4j", 0.5, 0, 0.1024], ["Br", "4j", 0.5, 0, 0.3007]], "relaxed_in": "r²SCAN+rVV10", "starting_structure": "a calculated one from the Alexandria database"}, "ground_state": {"method": "r²SCAN+rVV10", "program": "dft", "energy_above_hull_meV_per_atom": 6, "magnetic_order": "none"}, "notes_on_the_results": {"notes": ["Every transition is moved up by 0.45 eV, which makes the least direct gap 4.47 eV, as in HSE06. The band gap in HSE06 is 4.43 eV, and without phonons nothing is absorbed between the two.", "The transition across r²SCAN+rVV10's least direct gap, at the zone-boundary point k = (0, 0.5, 0.5), is allowed: its Kane energy 2|p|²/m is 4.07 eV, as a mean over polarisations (0.00 along a, 12 along b and 0.03 along c).", "Some polarisation reaches 1 per μm at 4.47 eV, and at 4.64 eV all of them do, a spread of 0.17 eV. By axis, it is first reached at 4.64 eV along a, 4.47 eV along b and 4.59 eV along c.", "Up to 11 eV, the mean ε₂, smoothed by 0.1 eV, has 5 peaks, of which the lowest in energy and the most prominent are 1.6 at 4.7 eV, 3.5 at 6.2 eV, 3.3 at 8.2 eV and 3.4 at 10.6 eV.", "Spin–orbit coupling, which is left out, narrows the least direct gap by 0.47 eV, and may move the onsets by as much."]}, "run_times": {"this_property": ["HSE06 single point with band energies (10 atoms, 15 k-points, bands at 8 k-points): 17 s on 16 vCPUs (Intel Xeon).", "r²SCAN+rVV10 single point with independent-particle optics (10 atoms, 48 k-points, 24-point k-mesh for the optics, 103 bands, k·p interpolation between the k-points): 84 s on 4 vCPUs (Intel Xeon).", "r²SCAN+rVV10 single point with independent-particle optics (10 atoms, 48 k-points, 1 k-point for the optics, 29 empty bands): 36 s on 4 vCPUs (Intel Xeon).", "Together these used 13 vCPU-minutes."]}}